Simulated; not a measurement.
{"molecule": "RhCl(CO)2", "what": "The cross section and rate for the ionisation of dicarbonylchlororhodium by electrons, with its polarisability, in the gas", "formula": "C2ClO2Rh", "ligands": {"CO": "carbonyl"}, "about": "Each species is calculated as one molecule in vacuum, in its lowest form found. Molecules are chosen to fill series, and some have never been made.", "series": ["The ions of MCl(CO)2, in the gas", "The ions of Rh(CO)2X, in the gas", "The ions of RhCl(CO)ₙ, in the gas"], "method": {"structure": "The lowest form found of the neutral, a singlet, from starts that the learned potential OrbMol-v2 proposed. It was relaxed in ωB97X-D3(BJ), in PySCF.", "cross_section": "The binary-encounter-Bethe (BEB) model of Kim and Rudd (Phys. Rev. A 50, 3954), a formula with no fitted constant, on the binding and kinetic energies of Hartree–Fock orbitals from PySCF 2.15.1. Those are in def2-TZVP. The level with the largest share (51%) of the orbital that ωB97X-D3(BJ)'s ion lacks is moved to ωB97M-V's vertical ionisation energy, as is any that lies above that, and the others keep Hartree–Fock's energies, which are often too deep. The rates depend strongly on those levels, so they're rougher than the peak. It's the total over all the ions that a collision gives, but leaves out excitation followed by autoionisation. Orbitals of like energies are listed together. Atoms beyond Ne have that basis uncontracted, and SBKJC core potentials, after Huo and Kim (Chem. Phys. Lett. 319, 576). Ionisation from those cores is left out.", "on_G₀W₀'s_levels": "The same sum, on ωB97X-D3(BJ)'s orbitals in that basis, with their binding energies from PySCF's G₀W₀ (density-fitted, by analytic continuation), and with no level moved. Each estimates a band of the photoelectron spectrum, without spin–orbit coupling, though beyond about 20 eV a real band often breaks up into satellites. Levels that DFT puts deeper than 40 eV only keep DFT's energies, and are marked so. A level's make-up is Löwdin's, in the free atoms' orbitals.", "dipole_and_polarisability": "ωB97M-V without its VV10 term, in PySCF, with all electrons in x2c-TZVPPall and diffuse functions. The polarisability is the electronic part alone, from the dipole in small static fields."}, "checks_against_measurements": ["On 1 measured peak cross section of a transition metal's compound, BEB on Hartree–Fock's levels is off by 0.30 Å² (2.0%), but that is too few to judge. BEB on G₀W₀'s levels is off by 9.7%.", "The rates, and the cross sections away from the peak, aren't checked.", "On 23 measured first photoelectron bands of transition metals' compounds (mostly closed shells), G₀W₀ is off by a mean of 0.25 eV (2.6%) and at most 0.7 eV, which passes the limit of 5% that was set beforehand. Their deeper levels aren't checked.", "On 16 measured polarisabilities (of hydrides, halides, three metallocenes and OsO4), ωB97M-V is off by a mean of 0.31 Å³ (3.6%), which passes the limit of 6% that was set beforehand, as do its trends. It had no case like this one, so this counts as unchecked."], "vertical_ionisation_energy_eV": {"ωB97M-V": 9.5, "PBE0-D3(BJ)": 9.49, "r²SCAN-D4": 9.48, "B2GP-PLYP-D3(BJ)": 9.74, "CCSD(T)": 9.64}, "Hartree–Fock_orbitals_[binding_eV,kinetic_eV,electrons]": [[10.7, 39.3, 4], [11.3, 51.9, 2, "moved to the ionisation energy"], [12.6, 35.7, 2], [12.6, 71.4, 2], [13.2, 55.3, 2], [14.3, 60.5, 2], [18.3, 54.2, 4], [18.9, 53.0, 6], [19.8, 52.6, 2], [23.1, 68.3, 4], [27.8, 15.4, 2], [42.2, 78.0, 4], [65.8, 64.7, 6], [103.2, 43.2, 2], [310.9, 436.1, 4], [563.1, 794.4, 4]], "BEB_cross_section_Å²": {"10 eV": 0.0531, "12 eV": 0.542, "15 eV": 1.85, "20 eV": 4.13, "30 eV": 8.1, "50 eV": 11.8, "70 eV": 12.8, "100 eV": 12.9, "200 eV": 10.8, "500 eV": 6.66, "1000 eV": 4.12}, "its_peak": {"eV": 86, "Å²": 13.0}, "BEB_rate_coefficient_for_Maxwellian_electrons_m³_per_s": {"kT = 2 eV": {"value": 3e-16, "with_the_methods'_highest_and_lowest_ionisation_energies": [2.8e-16, 3e-16]}, "kT = 3 eV": {"value": 2.4e-15, "with_the_methods'_highest_and_lowest_ionisation_energies": [2.3e-15, 2.4e-15]}, "kT = 5 eV": {"value": 1.6e-14, "with_the_methods'_highest_and_lowest_ionisation_energies": [1.5e-14, 1.6e-14]}, "kT = 10 eV": {"value": 8.3e-14, "with_the_methods'_highest_and_lowest_ionisation_energies": [8.2e-14, 8.3e-14]}}, "on_G₀W₀'s_levels": {"G₀W₀_levels_[binding_eV,kinetic_eV,electrons,make-up]": [[9.5, 58.3, 2, "66% Rh 4d"], [9.8, 45.9, 2, "57% Cl 3p, 33% Rh 4d"], [10.3, 42.2, 2, "61% Cl 3p, 30% Rh 4d"], [10.7, 71.3, 2, "86% Rh 4d"], [11.7, 47.5, 2, "53% Rh 4d, 41% Cl 3p"], [11.8, 34.4, 2, "71% Cl 3p"], [12.5, 54.3, 2, "56% Rh 4d, 29% Cl 3p"], [16.8, 54.9, 6, "58% O 2p, 27% C 2p"], [17.0, 52.7, 2, "62% O 2p, 31% C 2p"], [17.1, 59.5, 2, "32% O 2p, 25% Rh 4d"], [17.5, 53.4, 2, "48% O 2p, 31% C 2p"], [20.0, 66.3, 4, "40% O 2p, 26% C 2s"], [23.7, 15.7, 2, "91% Cl 3s"], [35.9, 79.1, 4, "57% O 2s"], [57.2, 65.5, 2, "100% Rh 4p", "DFT's"], [58.5, 65.0, 4, "98% Rh 4p", "DFT's"], [91.4, 43.9, 2, "96% Rh 4s", "DFT's"], [284.2, 435.4, 4, "99% C 1s", "DFT's"], [526.2, 793.7, 4, "100% O 1s", "DFT's"]], "BEB_cross_section_Å²": {"10 eV": 0.0756, "12 eV": 0.809, "15 eV": 2.54, "20 eV": 5.4, "30 eV": 9.97, "50 eV": 13.9, "70 eV": 15.0, "100 eV": 14.9, "200 eV": 12.4, "500 eV": 7.53, "1000 eV": 4.63}, "its_peak": {"eV": 82, "Å²": 15.1}, "BEB_rate_coefficient_for_Maxwellian_electrons_m³_per_s": {"kT = 2 eV": 4.3e-16, "kT = 3 eV": 3.3e-15, "kT = 5 eV": 2e-14, "kT = 10 eV": 1e-13}, "agreement": "Its first level, at 9.49 eV, is within 1% of ωB97M-V's vertical ionisation energy without its spin–orbit shift. Its peak is 16% above that on Hartree–Fock's levels, and its rate at kT = 3 eV is 37% above theirs."}, "in_ωB97M-V": {"dipole_moment_D": 3.25, "mean_polarisability_Å³": 11.7}, "atoms_in_ωB97X-D3(BJ)_Å": "Rh 0.000 0.000 0.000; Cl 0.524 -1.979 -0.920; C -0.303 1.769 0.535; O -0.485 2.841 0.858; C -0.856 -0.553 1.494; O -1.388 -0.921 2.426", "run_times": ["ωB97X-D3(BJ) relaxations of a neutral species, with its vibrations, and its single points in four functionals and with spin–orbit coupling, and its ions at that structure, its Hartree–Fock orbitals and its dipole in small fields, in PySCF (6 atoms): 496 s on 8 vCPUs (AMD EPYC).", "ωB97X-D3(BJ) single points of a neutral and its cation, with the neutral's Hartree–Fock orbitals and G0W0 levels, in PySCF (6 atoms): 49 s on 4 vCPUs (AMD EPYC)."]}